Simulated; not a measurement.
{"formula": "Pb2Cu(OH)4Cl2", "space_group": "P4mm", "property": "infrared spectrum", "method": {"name": "r²SCAN+rVV10, from the harmonic vibrations at Γ and the Born charges, with those charges from Berry phases, and with the electronic permittivity in HSE06", "program": "dft", "known_error": "In our tests of r²SCAN on 200 measured infrared and Raman lines of 41 crystals, half of the frequencies were within 1.6% and nine in ten within 7%, soft ones worst, but no intensity was compared with a measurement; none of those tests was on a magnet."}, "notes": ["In our tests HSE06's electronic permittivity was 5% below the measured one in MnO, and 7 to 25% below PBEsol+U's in four oxides.", "By symmetry, the optical modes are 3B1 + 4B2, seen in Raman spectra alone; 7A1 + 10E, seen in both Raman and infrared spectra; and 2A2, seen in neither.", "Only a few kinds of bond are examined in naming a mode's motion, so it may also stretch others.", "The lines are at their harmonic, transverse frequencies. Stability away from Γ wasn't calculated. Intensities are areas, averaged over directions and for a mole of the formula as it's written. A relative one has the largest as 100, and is null where symmetry forbids the line. Brackets give the direction of the field that is absorbed. Only the main shares of the kinetic energy are given.", "Harmonic stretches of bonds to H lie several per cent above the real ones.", "r²SCAN can greatly overstate the polar distortion of a salt of Pb or Bi, and the frequencies and the static permittivity may then be well off.", "The values leave out spin–orbit coupling.", "The remaining notes are on the crystal's structure and ground state.", "r²SCAN binds monovalent Cu in oxides too weakly against divalent Cu and the metal, by about 0.1 eV for each Cu atom in our test against measurement. So it makes Cu₂O unstable against CuO and Cu, though the real one is stable. r²SCAN binds monovalent Cu in halides too weakly against divalent Cu and the metal, by 0.3 to 0.5 eV for each Cu atom in our tests against measurement. So it makes the real CuCl, CuBr and CuI unstable, and halides with less Cu too stable.", "Without a U, the gap in r²SCAN+rVV10 of a compound with moments on an open d shell can be several times too narrow.", "r²SCAN+rVV10 can choose the wrong magnetic order, or give one to a crystal that really has none."], "structure": {"cell": {"a": 5.838, "c": 5.455}, "sites": [["Pb", "2c", 0.5, 0, 0], ["Cu", "1a", 0, 0, 0.3008], ["O", "4d", 0.235, 0.235, 0.2415], ["H", "4d", 0.3, 0.3, 0.3902], ["Cl", "1a", 0, 0, 0.7623], ["Cl", "1b", 0.5, 0.5, 0.6938]], "relaxed_in": "r²SCAN+rVV10", "starting_structure": "a measured one from the Crystallography Open Database"}, "values": {"infrared_active_lines": 17, "strongest_line_cm-1": 3626, "its_intensity_km_per_mol": 2319, "total_intensity_km_per_mol": 6867, "highest_polar_longitudinal_frequency_cm-1": 3652, "lines": [{"frequency_cm-1": 72, "symmetry": "E (⊥ c)", "relative_intensity": 3, "raman_active": true, "kinetic_energy": "Pb 79%"}, {"frequency_cm-1": 76, "symmetry": "B1", "relative_intensity": null, "raman_active": true, "kinetic_energy": "Pb 99%"}, {"frequency_cm-1": 91, "symmetry": "E (⊥ c)", "relative_intensity": 17, "raman_active": true, "kinetic_energy": "Cl 76%, Pb 19%"}, {"frequency_cm-1": 108, "symmetry": "E (⊥ c)", "relative_intensity": 8, "raman_active": true, "kinetic_energy": "Cl 80%, Pb 17%"}, {"frequency_cm-1": 119, "symmetry": "A1 (∥ c)", "relative_intensity": 6, "raman_active": true, "kinetic_energy": "Cl 75%, Pb 19%"}, {"frequency_cm-1": 134, "symmetry": "A1 (∥ c)", "relative_intensity": 0, "raman_active": true, "kinetic_energy": "Cu 64%, Cl 27%"}, {"frequency_cm-1": 138, "symmetry": "E (⊥ c)", "relative_intensity": 1, "raman_active": true, "kinetic_energy": "Cu 43%, O 23%, Cl 19%"}, {"frequency_cm-1": 184, "symmetry": "A1 (∥ c)", "relative_intensity": 5, "raman_active": true, "kinetic_energy": "Cl 80%, Cu 18%"}, {"frequency_cm-1": 189, "symmetry": "A2", "relative_intensity": null, "raman_active": false, "kinetic_energy": "O 95%", "motion": "shifts OH groups"}, {"frequency_cm-1": 241, "symmetry": "B2", "relative_intensity": null, "raman_active": true, "kinetic_energy": "O 91%", "motion": "shifts OH groups"}, {"frequency_cm-1": 249, "symmetry": "E (⊥ c)", "relative_intensity": 3, "raman_active": true, "kinetic_energy": "O 83%", "motion": "shifts OH groups"}, {"frequency_cm-1": 315, "symmetry": "B2", "relative_intensity": null, "raman_active": true, "kinetic_energy": "O 96%", "motion": "shifts OH groups"}, {"frequency_cm-1": 316, "symmetry": "E (⊥ c)", "relative_intensity": 38, "raman_active": true, "kinetic_energy": "O 80%", "motion": "shifts OH groups"}, {"frequency_cm-1": 362, "symmetry": "A1 (∥ c)", "relative_intensity": 5, "raman_active": true, "kinetic_energy": "O 81%", "motion": "shifts OH groups"}, {"frequency_cm-1": 388, "symmetry": "B1", "relative_intensity": null, "raman_active": true, "kinetic_energy": "O 94%", "motion": "shifts OH groups"}, {"frequency_cm-1": 449, "symmetry": "E (⊥ c)", "relative_intensity": 7, "raman_active": true, "kinetic_energy": "O 72%, Cu 23%", "motion": "shifts OH groups"}, {"frequency_cm-1": 472, "symmetry": "A1 (∥ c)", "relative_intensity": 0, "raman_active": true, "kinetic_energy": "O 95%", "motion": "shifts OH groups"}, {"frequency_cm-1": 628, "symmetry": "A2", "relative_intensity": null, "raman_active": false, "kinetic_energy": "H 95%", "motion": "turns OH groups"}, {"frequency_cm-1": 691, "symmetry": "E (⊥ c)", "relative_intensity": 28, "raman_active": true, "kinetic_energy": "H 92%", "motion": "turns OH groups"}, {"frequency_cm-1": 704, "symmetry": "B2", "relative_intensity": null, "raman_active": true, "kinetic_energy": "H 92%", "motion": "turns OH groups"}, {"frequency_cm-1": 799, "symmetry": "E (⊥ c)", "relative_intensity": 2, "raman_active": true, "kinetic_energy": "H 93%", "motion": "turns OH groups"}, {"frequency_cm-1": 859, "symmetry": "B1", "relative_intensity": null, "raman_active": true, "kinetic_energy": "H 95%", "motion": "turns OH groups"}, {"frequency_cm-1": 879, "symmetry": "A1 (∥ c)", "relative_intensity": 5, "raman_active": true, "kinetic_energy": "H 94%", "motion": "turns OH groups"}, {"frequency_cm-1": 3591, "symmetry": "B2", "relative_intensity": null, "raman_active": true, "kinetic_energy": "H 94%", "motion": "stretches O–H"}, {"frequency_cm-1": 3597, "symmetry": "E (⊥ c)", "relative_intensity": 68, "raman_active": true, "kinetic_energy": "H 94%", "motion": "stretches O–H"}, {"frequency_cm-1": 3626, "symmetry": "A1 (∥ c)", "relative_intensity": 100, "raman_active": true, "kinetic_energy": "H 94%", "motion": "stretches O–H"}]}, "ground_state": {"method": "r²SCAN+rVV10", "program": "dft", "energy_above_hull_meV_per_atom": 5, "magnetic_order": "antiferromagnetic"}, "notes_on_the_results": {"notes": ["The Born charges, as means over directions and each element's atoms, are 3.16 for Pb, 1.85 for Cu, −1.70 for O, 0.45 for H and −1.58 for Cl. A line's dipole needn't follow from the mean Born charges, since their principal values run from 2.31 to 4.16 for Pb, from −2.10 to −1.46 for O and from 0.12 to 0.94 for H."]}, "run_times": {"this_property": ["r²SCAN+rVV10 finite-difference Γ-point phonons with their ground state (26 atoms, 75 k-points, spin-polarised): 5.5 min on 16 vCPUs (AMD EPYC).", "r²SCAN+rVV10 single point with Berry-phase polarisation, 21 runs (26 atoms, 4×4×4 k-mesh, spin-polarised): 12 to 33 s each on 16 vCPUs (AMD EPYC), summing to 7.6 min.", "HSE06 single point (26 atoms, 16 k-points, spin-polarised): 38 s on 16 vCPUs (AMD EPYC).", "HSE06 DFPT permittivity and Born charges with their ground state (26 atoms, 16 k-points, further k-points of its own for the field's response, spin-polarised): 4.3 min on 32 vCPUs (AMD EPYC).", "Together these used 6.0 vCPU-hours."]}}